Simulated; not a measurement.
{"formula": "Y8RhCu2", "space_group": "C2/m", "property": "electric field gradients and quadrupole couplings", "method": {"name": "r²SCAN", "program": "dft", "known_error": "In our tests on 74 crystals, none a known magnet or with a U, 83 quadrupole couplings lay typically 10% from the measured ones, but small ones can be far off, and in four salts with nearly degenerate d orbitals Fe's Mössbauer splittings were mostly 1.6 to 3 times too large."}, "notes": ["The gradients are for atoms at rest. Vzz is the tensor's principal value of largest size. A coupling is the size of eQVzz/h, for the isotope's tabulated quadrupole moment Q (Stone, IAEA, INDC(NDS)-0833, 2021). A site's number counts its element's sites in the structure's order.", "The gradients are those of the magnetic state, whose order, uneven filling of the orbitals or slight distortion can give a site a gradient or an asymmetry that the structure's symmetry forbids. Where it makes a site's atoms differ, the largest is given. An NQR line leaves out the hyperfine field of that order, which would split it."], "caution": "Some of these results are doubtful; see the notes after them.", "structure": {"cell": {"a": 17.381, "b": 5.133, "c": 6.675, "beta": 107.05}, "sites": [["Y", "4i", 0.0896, 0, 0.4392], ["Y", "4i", 0.168, 0, 0.9777], ["Y", "4i", 0.3017, 0, 0.6723], ["Y", "4i", 0.4657, 0, 0.2063], ["Rh", "2a", 0, 0, 0], ["Cu", "4i", 0.3155, 0, 0.275]], "relaxed_in": "r²SCAN", "starting_structure": "a calculated one from the Alexandria database"}, "values": {"sites": {"Y1": {"Vzz_1e21_V_per_m2": -4.79, "asymmetry": 0.39}, "Y2": {"Vzz_1e21_V_per_m2": -5.18, "asymmetry": 0.18}, "Y3": {"Vzz_1e21_V_per_m2": -2.0, "asymmetry": 0.89}, "Y4": {"Vzz_1e21_V_per_m2": 2.34, "asymmetry": 0.13}, "Rh": {"Vzz_1e21_V_per_m2": 5.14, "asymmetry": 0.7}, "Cu": {"Vzz_1e21_V_per_m2": -4.12, "asymmetry": 0.68, "Vzz_axis": "along b", "isotope": "63Cu", "quadrupole_coupling_size_MHz": 21.9, "highest_NQR_line_MHz": 11.8}}}, "ground_state": {"method": "r²SCAN", "program": "dft", "energy_above_hull_meV_per_atom": 42, "magnetic_order": "ferromagnetic", "kind_of_order_is_decided_in_this_method": false}, "notes_on_the_results": {"notes": ["By Löwdin's projections, Cu's d orbitals hold 9.66 electrons, and dxy + dx²−y² − (dxz + dyz)/2 − dz² is +0.01, with z along the axis of Vzz. These counts move charge from anions to cations, so they compare only between sites with like neighbours, and to about 0.03 electron. A positive imbalance makes Vzz more positive, but uneven p orbitals, which aren't counted, often outweigh it.", "At Y1, Y2, Y3, Y4 and Rh, a coarser mesh of k-points may change the gradient by up to a quarter, or by 0.04 × 10²¹ V/m² where it is small.", "Where the asymmetry is near 1, Vzz's sign and axis say little.", "The remaining notes are on the crystal's structure and ground state.", "The magnetic order is undecided, since a rougher run with opposed spins, which are slight within the atomic spheres, ended near or below parallel spins and wasn't followed up. DFT often gives a metal weak moments that the real one lacks, so this one's may not be real."]}, "run_times": {"this_property": ["r²SCAN single point with electric field gradients, 2 runs (11 atoms, spin-polarised): 2.0 min (320 k-points) and 3.4 min (768 k-points) on 16 vCPUs (Intel Xeon).", "r²SCAN single point (11 atoms, 320 k-points, spin-polarised): 2.1 min on 16 vCPUs (Intel Xeon).", "Together these used 2.0 vCPU-hours."]}}